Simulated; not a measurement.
{"formula": "Be2SnSiAs4", "space_group": "I-4", "property": "relaxed structure and formation energy", "method": {"name": "r²SCAN", "program": "dft", "known_error": "On compounds other than oxides and halides in our tests, it missed measured formation enthalpies by 0.06 eV per atom and volumes by 1.6% on average. Its competing phases and elements may have used one too. Put on one zero, their energies agreed within 0.13 meV per atom in nine of ten, but about one magnetic run in fifty ended in another state."}, "notes": ["A learned potential took the relaxation's first steps, and DFT finished it. No distortion of lower symmetry was looked for, except any that an order of spins or orbitals brings, so the crystal may be unstable against one.", "The values with spin–orbit coupling rest on a further run, with no atom moved. All the others leave it out.", "The hull is built from a list of measured and predicted phases of these elements, in the same method. Most of those were relaxed by a learned potential and then loosely by DFT, which in a few left the potential's cell as it was.", "A label such as Be1 counts that element's sites, in the structure's order.", "Our list of phases has no other structure of this formula, so none was compared.", "With spin–orbit coupling a gap in r²SCAN is usually too narrow, so it needn't be nearer the real one than the gap without."], "values": {"formation_energy_eV_per_atom": -0.26, "energy_above_hull_meV_per_atom": 14, "cohesive_energy_eV_per_atom": 3.64, "band_gap_eV": 0.95, "gap_is_direct": false, "least_direct_gap_eV": 1.39, "density_g_per_cm3": 4.69, "volume_Å3_per_atom": 20.56, "magnetic_order": "none", "formation_energy_with_spin_orbit_eV_per_atom": -0.259, "band_gap_with_spin_orbit_eV": 0.85, "least_direct_gap_with_spin_orbit_eV": 1.29, "dimensions_of_bonding": 3, "is_polar": false, "nearest_neighbours_Å": {"Be–As": 2.26, "Si–As": 2.38, "Sn–As": 2.59}, "neighbours": {"Be1": "4 As at 2.26 Å [BeAs₄ tetrahedron, angles 100 to 114°]", "Be2": "4 As at 2.29 Å [BeAs₄ tetrahedron]", "Sn": "4 As at 2.59 Å [SnAs₄ tetrahedron]", "Si": "4 As at 2.38 Å [SiAs₄ tetrahedron, angles 107 to 114°]", "As": "2 Be at 2.26 and 2.29 Å, 1 Si at 2.38 Å and 1 Sn at 2.59 Å"}, "shortest_distances_of_other_pairs_Å": {"Be–Sn": 3.87, "Be–Si": 3.87, "Be–Be": 3.88, "Sn–Si": 3.88}, "lowest_mixture_of_other_formulas": [{"formula": "BeSiAs2", "space_group": "I-42d", "share_of_atoms": 0.5, "formation_energy_eV_per_atom": -0.296, "structure_is_from": "the Materials Project"}, {"formula": "BeSnAs2", "space_group": "I-42d", "share_of_atoms": 0.5, "formation_energy_eV_per_atom": -0.252, "structure_is_from": "the Materials Project"}], "energy_above_that_mixture_meV_per_atom": 14}, "structure": {"cell": {"a": 5.475, "c": 10.974}, "sites": [["Be", "2a", 0, 0, 0], ["Be", "2c", 0, 0.5, 0.25], ["Sn", "2b", 0, 0, 0.5], ["Si", "2d", 0, 0.5, 0.75], ["As", "8g", 0.2164, 0.23, 0.1322]], "relaxed_in": "r²SCAN", "before_relaxation": {"source": "a calculated one from the Open Quantum Materials Database", "space_group": "I-4", "cell": {"a": 5.52, "c": 10.992}, "sites": [["Be", "2a", 0, 0, 0], ["Be", "2c", 0, 0.5, 0.25], ["Sn", "2b", 0, 0, 0.5], ["Si", "2d", 0, 0.5, 0.75], ["As", "8g", 0.2133, 0.2295, 0.1323]]}}, "notes_on_the_results": {"notes": ["Through its 4 As, each Be shares corners with 4 Be (Be–As–Be 117°), 4 Sn and 4 Si. Through its 4 As, Sn shares corners with 8 Be and 4 Si. Through its 4 As, Si shares corners with 8 Be and 4 Sn.", "The formation energy is relative to hcp Be, grey Sn, diamond Si and black As (not its usual form).", "No moments survive from a start with parallel spins.", "The band gap is indirect, from Γ to the zone-boundary point k = (0, 0, 1). The least direct gap lies at a point near k = (0, 0, 0.07). Here k is in the reciprocal axes of the conventional cell.", "At its size, the gap in r²SCAN is typically 20 to 40% too narrow, by our tests, and can be under half the real one."]}, "run_times": {"relaxation_and_ground_state": ["The learned potential PET-MAD, first guess at the structure, which DFT may not use (8 atoms): 11 s on 4 vCPUs (AMD EPYC).", "r²SCAN single point, 3 runs (8 atoms): from 6 s (36 k-points) to 11 s (75 k-points, spin-polarised) on 4 vCPUs, summing to 27 s.", "r²SCAN relaxation (8 atoms, 75 k-points, 4 steps): 8 s on 4 vCPUs (AMD EPYC).", "r²SCAN single point with band energies, 4 runs (8 atoms, 75 k-points): from 9 s (bands at 16 k-points) to 17 s (bands at 81 k-points) on 4 vCPUs, summing to 49 s.", "r²SCAN+SOC single point with band energies (8 atoms, 36 k-points, bands at 11 k-points): 16 s on 4 vCPUs (AMD EPYC).", "r²SCAN+SOC single point with band energies (8 atoms, 36 k-points, with a search for the band edges over many further k-points): 7 s on 16 vCPUs (AMD EPYC).", "Together these used 9.3 vCPU-minutes."]}}